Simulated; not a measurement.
{"formula": "CrNb4S8", "space_group": "P6_3/mmc", "property": "magnetic moments under pressure", "method": {"name": "r²SCAN, from cells of slightly less and more volume with the shape and atoms relaxed, at 0 K", "program": "dft", "known_error": "In our tests of r²SCAN on three strongly magnetic metals, the net moment's fall with pressure was within 12% of the measured one in two of them, but three times too small in YFe₂, and in 29 crystals whose d ln m/d ln V was 1 or more, another meta-GGA found no magnetic order in half, and typically differed by a factor of two in the rest."}, "notes": ["The remaining notes are on the crystal's structure and ground state.", "Without a U, r²SCAN can turn an insulating sulfide or selenide with moments into a metal, as r²SCAN did GaV₄S₈ in our tests, though most such metals had no gap in HSE06 either.", "r²SCAN can give a metal moments that are too large, or that the real one lacks, and can choose the wrong order."], "structure": {"cell": {"a": 6.682, "c": 12.106}, "sites": [["Cr", "2a", 0, 0, 0], ["Nb", "2b", 0, 0, 0.25], ["Nb", "6h", 0.4937, 0.9874, 0.25], ["S", "4f", "1/3", "2/3", 0.1185], ["S", "12k", 0.1661, 0.3322, 0.6212]], "relaxed_in": "r²SCAN", "starting_structure": "a calculated one from the Materials Project"}, "values": {"log_moment_slope_with_log_volume": 1.34, "hydrostatic_bulk_modulus_GPa": 79.8}, "ground_state": {"method": "r²SCAN", "program": "dft", "energy_above_hull_meV_per_atom": 0, "magnetic_order": "antiferromagnetic"}, "notes_on_the_results": {"notes": ["With 2% less and more volume (steps of 0.02 in ln V), and the shape and atoms relaxed, in the same magnetic order, the pressure changes by +1.69 and −1.50 GPa, which is a bulk modulus of 79.8 GPa. Each 1% of volume changes a by 0.24% and c by 0.52%.", "The integral of the spin density's size, which is 0.29 μB per atom, changes by −2.60% when squeezed and by +2.76% when stretched, so d ln m/d ln V is 1.34."]}, "run_times": {"this_property": ["r²SCAN relaxation in a fixed cell, 6 runs (52 atoms, 90 k-points, spin-polarised): from 89 s (3 steps) to 2.5 min (4 steps) on 16 vCPUs (AMD EPYC), summing to 13 min."]}}